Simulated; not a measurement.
{"formula": "VRuRh2", "space_group": "P4/mmm", "property": "optical response and colour of a metal", "method": {"name": "r²SCAN", "program": "dft", "known_error": "In our tests on 21 metals, its reflectance near 633 nm missed the measured one by 4 percentage points in the median, but by 19 to 28 in copper, TiN and AuAl₂, and in an earlier test by 38 in VN."}, "notes": ["The spectrum is that of independent particles, without local fields or spin–orbit coupling. The free electrons' damping isn't calculated, but taken as 0.1 eV. The transitions between bands are smeared by 0.1 eV, and their lifetimes, which would smooth peaks and dips, are left out.", "A reflectance is a flat surface's at normal incidence, and the colour is that of its mirror reflection in daylight. They and ε are means over polarisations. The film is free-standing and has that mean ε, and the sunlight is AM1.5G. The sphere is far smaller than the wavelength, and a value for a range is a mean over photon energy.", "The lowest plasmon is taken as the first energy at which ε₁ rises through zero with an ε₂ under 2, or under 5 if that zero is sharp. The strongest peak of energy loss can lie far higher. Over 8 eV ε₁ often grazes zero, so the plasmon can be many eV wide, and another zero could have counted. Its energy hasn't been tested against measurement."], "structure": {"cell": {"a": 3.756, "c": 3.805}, "sites": [["V", "1a", 0, 0, 0], ["Ru", "1c", 0.5, 0.5, 0], ["Rh", "2e", 0, 0.5, 0.5]], "relaxed_in": "r²SCAN", "starting_structure": "a calculated one from the Alexandria database"}, "values": {"unscreened_plasma_energy_of_free_electrons_eV": 6.37, "least_unscreened_plasma_energy_over_polarisations_eV": 6.09, "polarisation_of_plasmon_and_onset": "along c", "lowest_plasmon_eV": 9.61, "interband_onset_eV": null, "reflectance_percent": {"450 nm": 76, "550 nm": 75, "633 nm": 71, "650 nm": 70}, "permittivity_at_633_nm": {"ε1": -4.6, "ε2": 63}, "interband_ε2": {"0.5 eV": 65, "0.75 eV": 50, "1 eV": 71, "1.25 eV": 73, "1.5 eV": 60, "2 eV": 63, "3 eV": 24, "5 eV": 6.6}, "plasmonic_quality_−ε1/ε2_at_633_nm": 0.07, "colour_CIELAB": {"L*": 89, "a*": -2, "b*": -1, "C*": 2}, "sunlight_absorbed_by_an_opaque_piece_percent": 27, "daylight_through_a_10_nm_film_percent": 5, "width_of_hyperbolic_range_eV": 0.0, "absorption_of_a_small_sphere_in_water_um2_per_um3": {"400 to 700 nm": 5.5, "700 to 1350 nm": 2.2}, "mean_interband_ε2_from_800_to_2500_nm": 63}, "ground_state": {"method": "r²SCAN", "program": "dft", "energy_above_hull_meV_per_atom": 33, "magnetic_order": "none"}, "notes_on_the_results": {"notes": ["The free electrons' plasma energy is 6.37 eV (6.1 across c and 6.9 along c). The plasmon is given for light polarised along c, where the crystal conducts best. That polarisation's ε₁ first rises through zero at 1.26 eV, but with an ε₂ of 44 that is too damped to count as a plasmon. The lowest zero that is sharp, or has little loss, is the plasmon at 9.61 eV.", "Up to 8 eV, the mean ε₂ of the transitions between bands has a local peak of 75 at 1.2 eV. For light polarised along c, the ε₂ of the transitions between bands is already over 1 at 0.3 eV, the lowest energy that is looked at, so no onset is given. A clear window, in which it stays under 1 just above the plasmon, is looked for only where the plasmon lies under 5 eV.", "The absorption of a small sphere of it in water has no strong, clear peak between 0.5 and 5 eV, but rises to 51 μm² per μm³ by 5 eV. The sphere's plasmon needs ε₁ near −3.5 and a small ε₂.", "From 1.27 eV to 1.94 eV, ε₁ is negative for one polarisation and positive for another, and that is the widest of several such stretches. But to count as hyperbolic it has to be larger in size than ε₂ in both, and no such range is 0.05 eV wide. Within that stretch it comes nearest at 1.44 eV, where ε is −11 + 71i across c and 8.5 + 48i along c."]}, "run_times": {"this_property": ["r²SCAN single point with independent-particle optics (4 atoms, 1,024 k-points, 71 bands, k·p interpolation between the k-points): 53 s on 4 vCPUs (AMD EPYC)."]}}